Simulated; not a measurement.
{"formula": "SrAu2(SO4)4", "space_group": "C2/c", "property": "surface energy and band edges", "of": {"face": "(1 1 -2)", "terminations": ["O (out of SO2), with O (out of AuO2) at 0.72 Å, O at 0.87 Å, O at 0.97 Å, SO (out of SO2) at 1.37 Å and SO4 at 1.85 Å beneath it as cut", "O (out of SO2), with AuO (out of AuO2) at 0.69 Å, O at 0.87 Å, O at 0.97 Å, SO (out of SO2) at 1.37 Å and SO4 at 1.85 Å beneath it as cut"]}, "method": {"name": "r²SCAN on a slab", "program": "dft"}, "notes": ["The cut isn't flat, but goes round some atoms.", "The cut breaks 4.0 Sr–O (2.50 to 2.65 Å) and 1.3 Au–O (2.00 Å) bonds per nm², for the two new faces together.", "The slab's two sides differ, so its energy and stress are their means, and any pair of numbers is in the order of the terminations.", "The slab is bare and stoichiometric. A learned potential (PET-OMat) chose its cut.", "The values leave out spin–orbit coupling.", "The remaining notes are on the crystal's structure and ground state.", "In our tests on compounds of Rh, Ir, Pd, Pt or Au with oxygen or a halogen, the gap in r²SCAN was typically 30 to 50% narrower than HSE06's, which may itself be too wide."], "caution": "Some of these results are doubtful; see the notes after them.", "structure": {"cell": {"a": 9.8, "b": 15.754, "c": 10.566, "beta": 115.29}, "sites": [["Sr", "4e", 0, 0.371, 0.25], ["Au", "4a", 0, 0, 0], ["Au", "4c", 0.25, 0.25, 0], ["S", "8f", 0.0672, 0.1948, 0.5337], ["S", "8f", 0.2056, 0.4436, 1.005], ["O", "8f", 0.0068, 0.1186, 0.4348], ["O", "8f", 0.0365, 0.2116, 0.8944], ["O", "8f", 0.0584, 0.2643, 0.4418], ["O", "8f", 0.1267, 0.0386, 0.9037], ["O", "8f", 0.1404, 0.428, 0.1013], ["O", "8f", 0.1439, 0.4886, 0.4053], ["O", "8f", 0.1928, 0.3653, 0.9143], ["O", "8f", 0.2119, 0.1768, 0.6465]], "relaxed_in": "r²SCAN", "starting_structure": "a calculated one from the Materials Project", "slab": {"atoms": 230, "thickness_A": 24.9, "surface_cell": {"a": 9.28, "b": 16.03, "gamma": 94.7}}}, "values": {"mean_surface_energy_J_per_m2": null, "ionisation_energy_eV": null, "electron_affinity_eV": null}, "ground_state": {"method": "r²SCAN", "program": "dft", "energy_above_hull_meV_per_atom": 0, "magnetic_order": "none"}, "notes_on_the_results": {"notes": ["As cut, the slab has an electric field inside, from a polar cut or from charge that passes between its sides, and it wasn't relaxed. Another termination of this face needn't have one. Such a field tilts a slab's levels, and makes its energy depend on its thickness. So its figures are unreliable, and none is given as a value."], "on_the_method": {"known_error": "None applies, since it gives no value."}}, "run_times": {"this_property": ["The learned potential PET-OMat, first guess at the structure, which DFT may not use (46 atoms): 22 s on 4 vCPUs (AMD EPYC).", "The learned potential PET-OMat, screening and relaxations of candidate slabs, 8 runs: from 8 s (at most 128 atoms) to 15 min (at most 200 atoms, 8 faces) on 16 vCPUs, summing to 51 min.", "r²SCAN single point, 28 runs: from 15 s (46 atoms, 3×3×3 k-mesh) to 12 min (184 atoms, 24 k-points, cell with vacuum) on 16 vCPUs (AMD EPYC), summing to 95 min.", "r²SCAN single point (230 atoms, 24 k-points, cell with vacuum): 8.7 min on 32 vCPUs (AMD EPYC).", "r²SCAN relaxation in a fixed cell, 2 runs (cell with vacuum): 3.2 min (92 atoms, 4 k-points, 11 steps) and 13 min (138 atoms, 6 k-points, 23 steps) on 16 vCPUs (AMD EPYC).", "r²SCAN single point with band energies, 3 runs: from 12 s (46 atoms, 20 k-points, bands at 1 k-point) to 6.4 min (138 atoms, 9 k-points, bands at 14 k-points, cell with vacuum) on 16 vCPUs (AMD EPYC), summing to 6.8 min.", "HSE06 single point with band energies (46 atoms, 20 k-points, bands at 1 k-point): 35 s on 32 vCPUs (AMD EPYC).", "Together these used 50 vCPU-hours.", "These runs were for 7 cuts of its faces together."]}}